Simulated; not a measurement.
{"formula": "Tl6SeI4", "space_group": "P4/mnc", "property": "relaxed structure and ground state", "method": {"name": "PBE", "program": "VASP 6.6.1", "in_general": "The crystal is relaxed with density functional theory in VASP, a plane-wave PAW code, using PBE, a GGA functional, with spin. DFT starts from a learned potential's guess (PET-MAD or PET-OMat) where that lies near the starting structure, and from the starting structure too where the guess goes far. A few collinear magnetic orders are tried wherever a moment survives, and the relaxation keeps the starting symmetry unless such an order lowers it. All this is at 0 K, for perfectly ordered crystals, without zero-point energy, spin–orbit coupling, a Hubbard U or long-range dispersion forces. VASP gives the energies, forces and stresses, and our own optimiser moves the atoms and the cell, with the stress corrected for the finite cutoff.", "caveats": ["Spin–orbit coupling, which is left out, may narrow this gap. In our tests on 202 insulators with thallium, pooled over methods from PBE and r²SCAN to hybrids and G₀W₀, it took 0.15 eV off the gap in the median, and up to 1.0."]}, "structure": {"cell": {"a": 9.565, "c": 9.982}, "sites": [["Tl", "4e", 0, 0, 0.301], ["Tl", "8h", 0.0912, 0.309, 0], ["Se", "2a", 0, 0, 0], ["I", "8g", 0.1759, 0.6759, 0.25]], "relaxed_in": "PBE", "starting_structure": "a measured one from the Crystallography Open Database", "before_relaxation": {"space_group": "P4/mnc", "cell": {"a": 9.178, "c": 9.675}, "sites": [["Tl", "4e", 0, 0, 0.3054], ["Tl", "8h", 0.1095, 0.317, 0], ["Se", "2a", 0, 0, 0], ["I", "8g", 0.163, 0.663, 0.25]]}}, "values": {"volume_Å3_per_atom": 41.51, "density_g_per_cm3": 6.59, "formation_energy_eV_per_atom": -0.598, "band_gap_eV": 1.73, "least_direct_gap_eV": 1.73, "magnetic_order": "none"}, "measured": ["Measured at an unlisted temperature: a = 9.178 Å and c = 9.675 Å (Johnsen et al., Journal of the American Chemical Society, 2011; COD 4106340). The relaxed volume is 12.1% larger. In the measured cell, the relaxed fractional coordinates put every atom within 0.19 Å of its measured place."], "notes_on_the_results": {"notes": ["Relaxed Tl₆SeI₄: space group P4/mnc, 22 atoms in the primitive cell, 41.51 Å³ per atom, 6.59 g/cm³", "Neighbours: Tl1 has 1 Se at 3.00 Å and 4 I at 3.56 Å. Tl2 has 1 Se at 3.08 Å and 4 I (2 at 3.57 and 2 at 3.58 Å). Se has 6 Tl (2 at 3.00 and 4 at 3.08 Å). I has 6 Tl (2 at 3.56, 2 at 3.57 and 2 at 3.58 Å). The shortest Tl–Tl distance is 3.97 Å.", "Formation energy: −0.598 eV per atom, from hcp Tl (space group P6_3/mmc), trigonal Se (space group P3_121) and solid I₂ (space group Cmce).", "Magnetism: no moments survive from a start with parallel spins.", "Band gap (PBE): 1.73 eV, direct, at Γ. Spin–orbit coupling, which is left out, may narrow this gap. In our tests on 202 insulators with thallium, pooled over methods from PBE and r²SCAN to hybrids and G₀W₀, it took 0.15 eV off the gap in the median, and up to 1.0."]}, "run_times": {"this_calculation": ["VASP, PBE single point (22 atoms, 8 k-points, spin-polarised, light settings): 93 s on 32 vCPUs (AMD EPYC).", "The learned potential PET-OMat, finite-difference Hessian to precondition DFT's relaxation, 2 runs (22 atoms): 11 to 13 s each on 4 vCPUs (AMD EPYC).", "VASP, PBE relaxation, 2 runs (22 atoms): 8.1 min (36 k-points, 3 steps) and 8.9 min (8 k-points, 6 steps) on 32 vCPUs.", "VASP, PBE single point with band energies (22 atoms, 3×3×3 k-mesh, bands at 33 k-points): 4.6 min on 32 vCPUs (AMD EPYC).", "Together these used 12 vCPU-hours."]}}